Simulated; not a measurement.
{"series": "Core levels of the products of the adsorption of compounds of Mo on Mo(110), with half a layer of O in threefold hollows (2×1)", "what_changes": "the ligands", "about": "These values are gathered from the members' own records, and the series may have further members that aren't given here. A pair of members is compared in the methods that have both. The methods disagree on it if two put it in opposite orders, each by more than any stated margin, and it's otherwise too close to tell if one is within that margin. Signs are counted likewise. A percentage is null where the mean size is within the margin. Agreement between methods doesn't show that they're right.", "quantities": [{"quantity": "Mo 3d5/2 binding energy from the Fermi level, in eV", "methods_and_checks": ["Plane-wave PAW DFT in VASP 6.6.1, as the difference of total energies with and without a core hole, corrected on a surface for the hole's periodic images. Each functional takes the same structure, which r²SCAN+rVV10 in our DFT code relaxed, mostly from a learned potential's proposal. Each element's binding energies are tied to one measured line, so the functionals' agreement on their size shows little, and it's their changes between members that test them. The runs have a frozen core, and on our test molecules r²SCAN's 2p shifts of Al, Si, P and S were on average 6 to 7% larger than all-electron PySCF's, by up to 0.6 eV, and some metals' were off by as large a share or more. A small shift whose initial- and final-state parts nearly cancel can be off by a larger one. A member with unlike atoms of an element gives the sort that its note names. Unless the quantity names an element, that atom can be of another element from one member to the next, as the one that binds comes first. Outside metals each face has its own zero, its vacuum level, so a change of binding energy between faces includes that of their potentials, and spectra wouldn't show it as it stands. Members can differ in their site and coverage, and their own records have the known errors."], "members": [{"member": "MoOCl4", "note": "3d5/2 of Mo in Cl3MoO, bonded to O and 3 Cl, and to 2 O of the surface; its sort is unchecked against measurements", "r²SCAN": 229.45, "RPBE": 229.34, "PBEsol": 229.34}, {"member": "MoCl5", "note": "3d5/2 of Mo in Cl4Mo, bonded to 4 Cl, and to 2 O of the surface; its own record has a doubt; its sort is unchecked against measurements", "r²SCAN": 228.74, "RPBE": 228.72, "PBEsol": 228.71}, {"member": "MoF6", "note": "3d5/2 of Mo in F4Mo, bonded to 4 F, and to 2 O of the surface; its sort is unchecked against measurements", "r²SCAN": 230.63, "RPBE": 230.44, "PBEsol": 230.43}, {"member": "Mo(CO)6", "note": "", "r²SCAN": 228.18, "RPBE": 228.19, "PBEsol": 228.16}, {"member": "Mo(C6H6)2", "note": "3d5/2 of Mo in C6H6Mo, bonded to 6 C, and to O and 3 Mo of the surface; its sort is unchecked against measurements", "r²SCAN": 227.54, "RPBE": 227.56, "PBEsol": 227.58}], "agreement": {"margin": 0.1, "all methods": {"on_each_member's_sign": {"agree": 5, "disagree": 0}, "on_each_pair's_order": {"agree": 10, "disagree": 0}}, "RPBE against r²SCAN": {"on_each_member's_sign": {"agree": 5, "disagree": 0}, "on_each_pair's_order": {"agree": 10, "disagree": 0}, "mean_difference": -0.058, "mean_absolute_difference_as_percent_of_the_mean_size": 0.0, "mean_absolute_difference_in_changes_between_members_as_percent_of_their_mean_size": 7.2}, "PBEsol against r²SCAN": {"on_each_member's_sign": {"agree": 5, "disagree": 0}, "on_each_pair's_order": {"agree": 10, "disagree": 0}, "mean_difference": -0.064, "mean_absolute_difference_as_percent_of_the_mean_size": 0.0, "mean_absolute_difference_in_changes_between_members_as_percent_of_their_mean_size": 7.7}}}, {"quantity": "shift of the named atom's line from the free molecule's, in eV", "methods_and_checks": ["Plane-wave PAW DFT in VASP 6.6.1, as the difference of total energies with and without a core hole, corrected on a surface for the hole's periodic images. Each functional takes the same structure, which r²SCAN+rVV10 in our DFT code relaxed, mostly from a learned potential's proposal. Each element's binding energies are tied to one measured line, so the functionals' agreement on their size shows little, and it's their changes between members that test them. The runs have a frozen core, and on our test molecules r²SCAN's 2p shifts of Al, Si, P and S were on average 6 to 7% larger than all-electron PySCF's, by up to 0.6 eV, and some metals' were off by as large a share or more. A small shift whose initial- and final-state parts nearly cancel can be off by a larger one. A member with unlike atoms of an element gives the sort that its note names. Unless the quantity names an element, that atom can be of another element from one member to the next, as the one that binds comes first. Outside metals each face has its own zero, its vacuum level, so a change of binding energy between faces includes that of their potentials, and spectra wouldn't show it as it stands. Members can differ in their site and coverage, and their own records have the known errors."], "members": [{"member": "MoOCl4", "note": "3d5/2 of Mo in Cl3MoO, bonded to O and 3 Cl, and to 2 O of the surface; counted from free MoOCl4's Mo bonded to O and 4 Cl; its sort is unchecked against measurements", "r²SCAN": -5.54, "RPBE": -5.31, "PBEsol": -5.04}, {"member": "MoF6", "note": "3d5/2 of Mo in F4Mo, bonded to 4 F, and to 2 O of the surface; counted from free MoF6's Mo bonded to 6 F; its sort is unchecked against measurements", "r²SCAN": -7.95, "RPBE": -7.58, "PBEsol": -7.32}, {"member": "Mo(CO)6", "note": "", "r²SCAN": -1.57, "RPBE": -1.62, "PBEsol": -1.48}, {"member": "Mo(C6H6)2", "note": "3d5/2 of Mo in C6H6Mo, bonded to 6 C, and to O and 3 Mo of the surface; counted from free Mo(C6H6)2's Mo bonded to 12 C; its sort is unchecked against measurements", "r²SCAN": 0.21, "RPBE": 0.02, "PBEsol": 0.17}], "agreement": {"margin": 0.1, "all methods": {"on_each_member's_sign": {"agree": 3, "disagree": 0, "too_close_to_tell": 1}, "on_each_pair's_order": {"agree": 6, "disagree": 0}}, "RPBE against r²SCAN": {"on_each_member's_sign": {"agree": 3, "disagree": 0, "too_close_to_tell": 1}, "on_each_pair's_order": {"agree": 6, "disagree": 0}, "mean_difference": 0.09, "mean_absolute_difference_as_percent_of_the_mean_size": 5.5, "mean_absolute_difference_in_changes_between_members_as_percent_of_their_mean_size": 6.9}, "PBEsol against r²SCAN": {"on_each_member's_sign": {"agree": 4, "disagree": 0}, "on_each_pair's_order": {"agree": 6, "disagree": 0}, "mean_difference": 0.295, "mean_absolute_difference_as_percent_of_the_mean_size": 8.3, "mean_absolute_difference_in_changes_between_members_as_percent_of_their_mean_size": 8.5}}}, {"quantity": "Cl 2p3/2 binding energy from the Fermi level, in eV", "methods_and_checks": ["Plane-wave PAW DFT in VASP 6.6.1, as the difference of total energies with and without a core hole, corrected on a surface for the hole's periodic images. Each functional takes the same structure, which r²SCAN+rVV10 in our DFT code relaxed, mostly from a learned potential's proposal. Each element's binding energies are tied to one measured line, so the functionals' agreement on their size shows little, and it's their changes between members that test them. The runs have a frozen core, and on our test molecules r²SCAN's 2p shifts of Al, Si, P and S were on average 6 to 7% larger than all-electron PySCF's, by up to 0.6 eV, and some metals' were off by as large a share or more. A small shift whose initial- and final-state parts nearly cancel can be off by a larger one. A member with unlike atoms of an element gives the sort that its note names. Unless the quantity names an element, that atom can be of another element from one member to the next, as the one that binds comes first. Outside metals each face has its own zero, its vacuum level, so a change of binding energy between faces includes that of their potentials, and spectra wouldn't show it as it stands. Members can differ in their site and coverage, and their own records have the known errors."], "members": [{"member": "MoOCl4", "note": "2p3/2 of Cl, bonded to 3 Mo of the surface; its sort is unchecked against measurements", "r²SCAN": 198.88, "RPBE": 198.94, "PBEsol": 199.01}, {"member": "MoCl5", "note": "2p3/2 of Cl, bonded to 3 Mo of the surface; its sort is unchecked against measurements", "r²SCAN": 198.84, "RPBE": 198.93, "PBEsol": 198.99}], "agreement": {"margin": 0.1, "all methods": {"on_each_member's_sign": {"agree": 2, "disagree": 0}, "on_each_pair's_order": {"agree": 0, "disagree": 0, "too_close_to_tell": 1}}, "RPBE against r²SCAN": {"on_each_member's_sign": {"agree": 2, "disagree": 0}, "on_each_pair's_order": {"agree": 0, "disagree": 0, "too_close_to_tell": 1}, "mean_difference": 0.075, "mean_absolute_difference_as_percent_of_the_mean_size": 0.0, "mean_absolute_difference_in_changes_between_members_as_percent_of_their_mean_size": null}, "PBEsol against r²SCAN": {"on_each_member's_sign": {"agree": 2, "disagree": 0}, "on_each_pair's_order": {"agree": 0, "disagree": 0, "too_close_to_tell": 1}, "mean_difference": 0.14, "mean_absolute_difference_as_percent_of_the_mean_size": 0.1, "mean_absolute_difference_in_changes_between_members_as_percent_of_their_mean_size": null}}}, {"quantity": "O 1s binding energy from the Fermi level, in eV", "methods_and_checks": ["Plane-wave PAW DFT in VASP 6.6.1, as the difference of total energies with and without a core hole, corrected on a surface for the hole's periodic images. Each functional takes the same structure, which r²SCAN+rVV10 in our DFT code relaxed, mostly from a learned potential's proposal. Each element's binding energies are tied to one measured line, so the functionals' agreement on their size shows little, and it's their changes between members that test them. The runs have a frozen core, and on our test molecules r²SCAN's 2p shifts of Al, Si, P and S were on average 6 to 7% larger than all-electron PySCF's, by up to 0.6 eV, and some metals' were off by as large a share or more. A small shift whose initial- and final-state parts nearly cancel can be off by a larger one. A member with unlike atoms of an element gives the sort that its note names. Unless the quantity names an element, that atom can be of another element from one member to the next, as the one that binds comes first. Outside metals each face has its own zero, its vacuum level, so a change of binding energy between faces includes that of their potentials, and spectra wouldn't show it as it stands. Members can differ in their site and coverage, and their own records have the known errors."], "members": [{"member": "MoOCl4", "note": "1s of O in Cl3MoO, bonded to Mo; its sort is unchecked against measurements", "r²SCAN": 530.42, "RPBE": 530.5, "PBEsol": 530.65}, {"member": "Mo(CO)6", "note": "", "r²SCAN": 531.42, "RPBE": 531.4, "PBEsol": 531.54}], "agreement": {"margin": 0.1, "all methods": {"on_each_member's_sign": {"agree": 2, "disagree": 0}, "on_each_pair's_order": {"agree": 1, "disagree": 0}}, "RPBE against r²SCAN": {"on_each_member's_sign": {"agree": 2, "disagree": 0}, "on_each_pair's_order": {"agree": 1, "disagree": 0}, "mean_difference": 0.03, "mean_absolute_difference_as_percent_of_the_mean_size": 0.0, "mean_absolute_difference_in_changes_between_members_as_percent_of_their_mean_size": 10.0}, "PBEsol against r²SCAN": {"on_each_member's_sign": {"agree": 2, "disagree": 0}, "on_each_pair's_order": {"agree": 1, "disagree": 0}, "mean_difference": 0.175, "mean_absolute_difference_as_percent_of_the_mean_size": 0.0, "mean_absolute_difference_in_changes_between_members_as_percent_of_their_mean_size": 11.0}}}, {"quantity": "shift from the substrate's own line, of a surface atom that the species has changed, in eV", "methods_and_checks": ["Plane-wave PAW DFT in VASP 6.6.1, as the difference of total energies with and without a core hole, corrected on a surface for the hole's periodic images. Each functional takes the same structure, which r²SCAN+rVV10 in our DFT code relaxed, mostly from a learned potential's proposal. Each element's binding energies are tied to one measured line, so the functionals' agreement on their size shows little, and it's their changes between members that test them. The runs have a frozen core, and on our test molecules r²SCAN's 2p shifts of Al, Si, P and S were on average 6 to 7% larger than all-electron PySCF's, by up to 0.6 eV, and some metals' were off by as large a share or more. A small shift whose initial- and final-state parts nearly cancel can be off by a larger one. A member with unlike atoms of an element gives the sort that its note names. Unless the quantity names an element, that atom can be of another element from one member to the next, as the one that binds comes first. Outside metals each face has its own zero, its vacuum level, so a change of binding energy between faces includes that of their potentials, and spectra wouldn't show it as it stands. Members can differ in their site and coverage, and their own records have the known errors."], "members": [{"member": "MoOCl4", "note": "3d5/2 of surface Mo bonded to O and 10 Mo, and to Cl of the species; its sort is unchecked against measurements", "r²SCAN": 0.16, "RPBE": 0.11, "PBEsol": 0.12}, {"member": "MoCl5", "note": "3d5/2 of surface Mo bonded to O and 10 Mo, and to Cl of the species; its sort is unchecked against measurements", "r²SCAN": 0.22, "RPBE": 0.17, "PBEsol": 0.17}, {"member": "MoF6", "note": "3d5/2 of surface Mo bonded to 10 Mo, and to F of the species; its sort is unchecked against measurements", "r²SCAN": 0.18, "RPBE": 0.14, "PBEsol": 0.14}, {"member": "Mo(CO)6", "note": "3d5/2 of surface Mo bonded to O and 10 Mo, and to C of the species; its sort is unchecked against measurements", "r²SCAN": 0.16, "RPBE": 0.12, "PBEsol": 0.11}, {"member": "Mo(C6H6)2", "note": "3d5/2 of surface Mo bonded to 2 O and 10 Mo, and to Mo of the species; its sort is unchecked against measurements", "r²SCAN": 0.22, "RPBE": 0.19, "PBEsol": 0.18}], "agreement": {"margin": 0.1, "all methods": {"on_each_member's_sign": {"agree": 5, "disagree": 0}, "on_each_pair's_order": {"agree": 0, "disagree": 0, "too_close_to_tell": 10}}, "RPBE against r²SCAN": {"on_each_member's_sign": {"agree": 5, "disagree": 0}, "on_each_pair's_order": {"agree": 0, "disagree": 0, "too_close_to_tell": 10}, "mean_difference": -0.042, "mean_absolute_difference_as_percent_of_the_mean_size": 22.3, "mean_absolute_difference_in_changes_between_members_as_percent_of_their_mean_size": null}, "PBEsol against r²SCAN": {"on_each_member's_sign": {"agree": 5, "disagree": 0}, "on_each_pair's_order": {"agree": 0, "disagree": 0, "too_close_to_tell": 10}, "mean_difference": -0.044, "mean_absolute_difference_as_percent_of_the_mean_size": 23.4, "mean_absolute_difference_in_changes_between_members_as_percent_of_their_mean_size": null}}}, {"quantity": "C 1s binding energy from the Fermi level, in eV", "methods_and_checks": ["Plane-wave PAW DFT in VASP 6.6.1, as the difference of total energies with and without a core hole, corrected on a surface for the hole's periodic images. Each functional takes the same structure, which r²SCAN+rVV10 in our DFT code relaxed, mostly from a learned potential's proposal. Each element's binding energies are tied to one measured line, so the functionals' agreement on their size shows little, and it's their changes between members that test them. The runs have a frozen core, and on our test molecules r²SCAN's 2p shifts of Al, Si, P and S were on average 6 to 7% larger than all-electron PySCF's, by up to 0.6 eV, and some metals' were off by as large a share or more. A small shift whose initial- and final-state parts nearly cancel can be off by a larger one. A member with unlike atoms of an element gives the sort that its note names. Unless the quantity names an element, that atom can be of another element from one member to the next, as the one that binds comes first. Outside metals each face has its own zero, its vacuum level, so a change of binding energy between faces includes that of their potentials, and spectra wouldn't show it as it stands. Members can differ in their site and coverage, and their own records have the known errors."], "members": [{"member": "Mo(CO)6", "note": "", "r²SCAN": 284.73, "RPBE": 284.76, "PBEsol": 284.98}, {"member": "Mo(C6H6)2", "note": "1s of C in C6H6Mo, bonded to H, 2 C and Mo; its sort is unchecked against measurements", "r²SCAN": 284.66, "RPBE": 284.62, "PBEsol": 284.7}], "agreement": {"margin": 0.1, "all methods": {"on_each_member's_sign": {"agree": 2, "disagree": 0}, "on_each_pair's_order": {"agree": 0, "disagree": 0, "too_close_to_tell": 1}}, "RPBE against r²SCAN": {"on_each_member's_sign": {"agree": 2, "disagree": 0}, "on_each_pair's_order": {"agree": 0, "disagree": 0, "too_close_to_tell": 1}, "mean_difference": -0.005, "mean_absolute_difference_as_percent_of_the_mean_size": 0.0, "mean_absolute_difference_in_changes_between_members_as_percent_of_their_mean_size": null}, "PBEsol against r²SCAN": {"on_each_member's_sign": {"agree": 2, "disagree": 0}, "on_each_pair's_order": {"agree": 0, "disagree": 0, "too_close_to_tell": 1}, "mean_difference": 0.145, "mean_absolute_difference_as_percent_of_the_mean_size": 0.1, "mean_absolute_difference_in_changes_between_members_as_percent_of_their_mean_size": null}}}]}